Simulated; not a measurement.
{"formula": "ZnSnO3", "space_group": "R3c", "property": "Pockels effect", "method": {"name": "r²SCAN perturbation theory for χ⁽²⁾, the Raman tensors, the Born charges and the vibrations at Γ, in a clamped cell at 0 K and at low optical frequency", "program": "Our DFT code, with our own scripts for combining those by Veithen, Gonze and Ghosez's formula", "known_error": "In our tests on ten bulk crystals with gaps over 1.5 eV in r²SCAN, a main entry was typically 16% from the measured one and 0.6 to 1.3 times it, but three or four times off against films of AlN and GaN, and other entries were rougher."}, "notes": ["r is in Voigt's notation, with x along a and z along c. Symmetry gives the entries that aren't listed, and all change sign in the inverted crystal.", "Each largest value is over all polarisations of the light and directions of the field. The field's sense, which isn't given, is the one that makes r positive, and its parts' signs follow that.", "A field E changes the refractive index n by −n³rE/2.", "r²SCAN can make the gap of an oxide of Zn far too narrow and the electrons' response too large, as in our tests it made ZnO's d₃₃ three times what Zu et al. (arXiv:2304.14532) measured.", "Where a cation has a lone pair, as Pb, Bi and Sn can, r²SCAN can greatly overstate the polar distortion, as it did in PbTiO₃ and Sn₂P₂S₆.", "The values leave out spin–orbit coupling.", "The remaining notes are on the crystal's structure and ground state.", "The gap of an oxide of Zn, Cd, In or tetravalent Sn in r²SCAN is often half the real one."], "caution": "The crystal's structure or ground state is in some doubt; see the notes after the results.", "structure": {"cell": {"a": 5.27, "c": 14.021}, "sites": [["Zn", "6a", 0, 0, 0], ["Sn", "6a", 0, 0, 0.2179], ["O", "18b", 0.0358, 0.3569, 0.2876]], "relaxed_in": "r²SCAN", "starting_structure": "a calculated one from the Materials Project"}, "values": {"largest_r_pm_per_V": 2.22, "largest_n3r_pm_per_V": 20.3, "largest_n3r_over_the_permittivity_along_the_field_pm_per_V": 1.05, "of_the_largest_r": {"light_polarised": "at θ = 83° from z and φ = 30° from x", "field": "at θ = 10° from z and φ = 30° from x", "electrons_part_pm_per_V": 0.3, "ions_part_pm_per_V": 1.92, "clamped_permittivity_along_the_field": 21.9, "vibrations_that_give_most": [{"frequency_cm-1": 238, "part_pm_per_V": 2.17, "kinetic_energy": "68% on O and 30% on Sn"}, {"frequency_cm-1": 591, "part_pm_per_V": -0.34, "kinetic_energy": "95% on O"}]}, "of_the_largest_n3r_over_the_permittivity": {"light_polarised": "at θ = 62° from z and φ = 30° from x", "field": "at θ = 54° from z and φ = 30° from x", "refractive_index": 2.084, "r_pm_per_V": 1.84, "electrons_part_pm_per_V": 0.26, "ions_part_pm_per_V": 1.58, "clamped_permittivity_along_the_field": 15.9, "vibrations_that_give_most": [{"frequency_cm-1": 238, "part_pm_per_V": 1.13, "kinetic_energy": "68% on O and 30% on Sn"}, {"frequency_cm-1": 154, "part_pm_per_V": 0.54, "kinetic_energy": "56% on Zn and 39% on O"}]}, "r_pm_per_V": {"r13": -2.21, "r33": -0.99, "r51": -0.88, "r22": 0.18}, "electrons_parts_pm_per_V": {"r13": -0.33, "r33": 0.17, "r51": -0.34, "r22": -0.15}, "ions_parts_pm_per_V": {"r13": -1.88, "r33": -1.16, "r51": -0.55, "r22": 0.33}, "refractive_indices_for_light_polarised": {"across c": 2.091, "along c": 2.057}}, "ground_state": {"method": "r²SCAN", "program": "our DFT code", "energy_above_hull_meV_per_atom": 32, "magnetic_order": "none"}, "notes_on_the_results": {"notes": ["The electrons' response keeps r²SCAN's own gap, which is about 2.0 eV on its k-mesh, though a mesh can miss the band edges. The cell is clamped, as above its acoustic resonances, so the part that a piezoelectric strain adds is left out.", "The product n³r is largest for about the same light and field as r.", "The remaining notes are on the crystal's structure and ground state.", "Only estimates put some other structures of this formula higher, so one may still be lower. They rest partly on a stored DFT result in VASP's r²SCAN+rVV10, shifted by a fit to the scale of our DFT code's r²SCAN, and partly on a structure that a learned potential relaxed, and DFT didn't."]}, "run_times": {"this_property": ["Our DFT code, r²SCAN DFPT Raman tensors and χ⁽²⁾ with their ground state (10 atoms, 5×5×5 k-mesh, 6×6×6 k-mesh for the field's response in a reduced basis): 6.5 min on 16 vCPUs (AMD EPYC).", "Our DFT code, r²SCAN DFPT Γ-point phonons, permittivity and Born charges with their ground state (10 atoms, 5×5×5 k-mesh, 6×6×6 k-mesh for the field's response in a reduced basis): 2.8 min on 16 vCPUs (AMD EPYC).", "Together these used 2.5 vCPU-hours."]}}